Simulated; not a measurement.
{"fragment": "acac", "formula": "C5H7O2", "covered_by": "O*, 20 in the cell, or 10.9 a nm²", "abbreviations": {"acac": "acetylacetonate, C5H7O2"}, "face": "θ-CuAl₂(001)", "about": "Part of a network of reactions for the thermal atomic layer deposition of CuAl2 on itself. The slab was cut from the crystal at rev-vdW-DF2's lattice (a = 6.044, c = 4.870 Å), and is 7.1 Å thick, with its lowest 55% of atoms held and Al outermost. In rev-vdW-DF2 it had the lowest surface energy of 29 endings of 9 low-index faces that aren't polar, each in its smallest cell, at chemical potentials midway between those of the film's equilibria with its two neighbouring solids. In rev-vdW-DF2's tests of this slab with Cl, CO and an adatom, a finer k-mesh than the energies' moved an energy of adsorption by up to 0.07 eV (5.8%), a wider cell (where the site was the same) by 0.02 eV (1.8%), and more held layers by 0.10 eV (8.0%), where the percentages are of those energies' mean size. The film is taken to be this form of the crystal, though it may grow in another, or be amorphous.", "method": "Plane-wave PAW DFT in our DFT code. rev-vdW-DF2 made the structures and vibrations, from starts that learned potentials proposed, and r²SCAN+rVV10, optB88-vdW and RPBE are single points on those structures. optB88-vdW is close kin to rev-vdW-DF2, so their agreement shows little. RPBE has no dispersion, so it binds large fragments too weakly, to the slab and to each other. A star marks what is adsorbed. Energies are electronic, with no zero-point energy unless they say so. PET-MAD ran with D3 dispersion. The slab is Al80Cu30, with its lowest 60 atoms held, in a cell of 1.83 nm² by 25 Å, with a dipole correction. Its k-mesh is 2×2 shifted for structures and 3×3 for energies, which are extrapolated from a Gaussian smearing of 0.2 eV. Each energy had a search for lower electronic states. rev-vdW-DF2's also tested for a magnet, and the other methods have spin only where it found one. In a bond or a structure the slab's atoms are marked (s) and the layer's (l), and z is from the slab's highest atom under the layer alone. Atoms count as bonded within 1.22 times the sum of their covalent radii plus 0.1 Å, and hollows of different stacking aren't told apart. Wavenumbers are with the slab held still, so by the reduced mass the stretch of a bond to one of its atoms is too low, by up to about half where that atom is much the lighter. The layer is held still too, so the stretch of a heavy atom's bond to one of its light atoms can be several times too low. The layer's copies are spectators, and whatever the equation names is added to them. Every structure has that same count, which stay whole on the slab but are arranged anew, and its energy is taken against the layer alone, as its own search arranged it, which needn't be the lowest way. What is added can squeeze the spectators into the rest of a small cell, which can cost more than on a wide face at this coverage. Only a metal atom that is added, bare or in a complex, may bond to spectators, and not if one of its ligands is their like. Any other bond to one counts as another species, and so as another step. Whether such a layer would form, or last at a process's temperature, isn't tested here.", "the_layer_alone_in_rev-vdW-DF2": {"copies_by_their_bonds": {"O to 3 Al": 16, "O to 2 Al and 1 Cu": 3, "O to 4 Al": 1}, "copies_under_a_slab_atom": 1, "it_rebuilds_the_face": "It moves atoms of the slab by up to about 1.0 Å."}, "known_errors": ["Against 9 binding energies of H, O and small molecules on Ru, Rh and Ir, derived from measurements, the mean absolute error was 0.33 eV (29% of the mean size) in rev-vdW-DF2, 0.49 (43%) in r²SCAN+rVV10, 0.33 (29%) in optB88-vdW and 0.29 (25%) in RPBE. In rev-vdW-DF2, all of them were too strong. RPBE's error is mostly that of NH₃ and two alkanes, which it binds too weakly or not at all. In rev-vdW-DF2, 7 differences between them of over 0.2 eV (0.61 on average) were 25% off, and 100% had the right sign. So rev-vdW-DF2 missed our pass mark (0.2 eV and 25%, with differences under 50% off and 85% right in sign). Trends between faces are barely tested. No measured case had a halogen, a precursor or a large ligand, or was on Mo or a compound.", "That check is of clean faces. Among spectators only two values were checked, water's binding among O on Ru and CO's barrier to burning among O on Rh (with 0.44 of a layer, against the measured 0.5), and the mean absolute error was 0.18 eV (20% of the mean size) in rev-vdW-DF2, 0.33 (37%) in r²SCAN+rVV10, 0.18 (21%) in optB88-vdW and 0.27 (30%) in RPBE. These are too few for a pass.", "A lower arrangement may exist. A fragment that is no step's reactant has seldom had such a start.", "Of 161 random states and tops on covered faces, a search twice as long from another seed found one lower by over 0.1 eV for 29 (18%), by 1.12 eV at most, and only a higher one for 25. It found one for 1 of the 2 that had none.", "In 14 random cases with no spin in the narrower cells, VASP's r²SCAN+rVV10 gave the saddles' heights over their two ends within 0.008 eV of this program's on average (1.0% of their mean size), and 0.04 eV at worst."], "search": "The learned potential PET-MAD relaxed 66 starts, and then 32 changes to the lowest. Some were set aside, as one of the slab's atoms left its site (15 starts); two spectators came within bonding distance (3 starts); it broke up (1 start). Another learned potential relaxed the lowest again. DFT relaxed 4 of the proposed structures.", "reaction": "5 CH4(g) + 2 H2O(g) → acac* + 8.5 H2(g)", "its_energy_eV": {"covered": {"r²SCAN+rVV10": 2.93, "optB88-vdW": 1.75, "RPBE": 4.84, "signs": "agree"}, "clean": {"rev-vdW-DF2": 2.55, "r²SCAN+rVV10": 3.07, "optB88-vdW": 2.19, "RPBE": 4.67}}, "rise_from_the_clean_face_eV": {"r²SCAN+rVV10": -0.14, "optB88-vdW": -0.43, "RPBE": 0.17, "signs": "differ, but only by RPBE's"}, "in_rev-vdW-DF2": {"bonded": "O to 1 Al; C to 1 Al (×2); O to 2 Al", "bonded_on_the_clean_face": "C to 1 Al (×2); O to 2 Al; O to 1 Al", "bonds_to_the_slab_Å": {"O6–Al(s)": [1.84], "C7–Al(s)": [2.24], "C9–Al(s)": [2.04], "O14–Al(s)": [1.88, 1.92]}, "own_bonds_Å": {"C1–C5": 1.5, "C5–O6": 1.3, "C5–C7": 1.42, "C7–C9": 1.55, "C9–C10": 1.53, "C9–O14": 1.51}, "bader_charge_e": -2.48, "bader_charges_e": {"C1": 0.02, "C5": 0.69, "O6": -1.3, "C7": -0.46, "C9": -0.18, "C10": 0.02, "O14": -1.4}, "work_function_eV": {"the_layer_alone": 4.24, "with_it": 3.79}, "to_the_nearest_spectators_Å": ["O14–O(l) 2.80", "H13–O(l) 2.89", "O14–O(l) 3.10"], "structure_Å": "C1 0.00 0.00 3.07; H2 -0.21 1.05 2.84; H3 -0.94 -0.57 3.12; H4 0.48 -0.04 4.06; C5 0.95 -0.57 2.06; O6 1.90 0.21 1.65; C7 0.77 -1.85 1.49; H8 -0.01 -2.45 1.98; C9 1.94 -2.78 1.09; C10 2.40 -3.53 2.34; H11 1.57 -4.13 2.75; H12 2.75 -2.83 3.12; H13 3.22 -4.23 2.11; O14 3.15 -2.00 0.62; Al(s) 2.61 -0.30 0.03; Al(s) -0.50 -1.21 -0.24; Al(s) 1.47 -4.05 -0.43; Al(s) 4.56 -3.06 -0.12; O(l) 4.14 0.48 -0.21; O(l) 5.64 -4.52 0.57; O(l) 6.20 -2.17 0.14"}, "notes": ["Some of the clean face's values are from a cell of another width."], "doubts": ["Some of these results are doubtful; see the notes after them."], "notes_on_the_results": {"doubts": ["acac*, with the layer, moves an atom of the slab by about 1.61 Å, so it doesn't simply lie on the face as that was cut.", "In rev-vdW-DF2 2 of 4 starts of acac* didn't stay as they were. The lowest of those moved an atom of the surface by 2.0 Å, 0.14 eV below the given state, which may be short-lived.", "acac* on the clean face moves an atom of the slab by 0.8 Å, so it doesn't simply lie on the face as that was cut."]}, "run_times": ["a search for a fragment's layers with the learned potential PET-MAD (145 atoms): 3,817 s on 16 vCPUs (AMD EPYC).", "anneals by molecular dynamics, and relaxations with a learned potential, and not DFT (130 atoms): 143 s on one shared H100.", "relaxations with a learned potential, and not DFT, 2 runs (130 to 144 atoms): 1 to 2 s each on one shared H100.", "rev-vdW-DF2 relaxation of a slab in our DFT code, 9 runs (130 to 144 atoms): 97 to 485 s each on 16 vCPUs (AMD EPYC, Intel Xeon).", "rev-vdW-DF2 single point on a slab in our DFT code, with a search for lower electronic states, 4 runs (130 to 144 atoms): 48 to 740 s each on 16 vCPUs (AMD EPYC, Intel Xeon).", "a search for a fragment's poses with the learned potential PET-MAD (124 atoms): 944 s on 16 vCPUs (AMD EPYC).", "a search for a fragment's poses among spectators with the learned potential PET-MAD (144 atoms): 996 s on 16 vCPUs (Intel Xeon).", "r²SCAN+rVV10 single point on a slab in our DFT code, with a search for lower electronic states, 2 runs (130 to 144 atoms): 198 to 498 s each on 16 vCPUs (AMD EPYC, Intel Xeon).", "optB88-vdW single point on a slab in our DFT code, with a search for lower electronic states, 2 runs (130 to 144 atoms): 96 to 195 s each on 16 vCPUs (AMD EPYC, Intel Xeon).", "RPBE single point on a slab in our DFT code, with a search for lower electronic states, 2 runs (130 to 144 atoms): 74 to 205 s each on 16 vCPUs (AMD EPYC, Intel Xeon).", "rev-vdW-DF2 force constants of an adsorbate by finite differences in our DFT code, 3 runs (144 atoms): 790 to 2,332 s each on 16 vCPUs (AMD EPYC, Intel Xeon)."]}